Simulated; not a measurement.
{"formula": "Cr2S3", "space_group": "R-3", "property": "shifts of the vibrations at Γ with pressure", "method": {"name": "harmonic modes at Γ, from force constants by displacements in r²SCAN, in cells with 2% less and more volume, with the shape and atoms relaxed, in the same magnetic order", "program": "The DFT code, with our own scripts for the modes and their slopes", "known_error": "We haven't tested a magnet's slopes against measurement, but in 14 insulators without moments, half of 62 measured slopes, all under 10 cm⁻¹ per GPa, were met within 0.4."}, "notes": ["A Grüneisen parameter is −d ln ν/d ln V, and a slope is that times the frequency over the bulk modulus, both at zero pressure and 0 K.", "In our tests, two codes' Grüneisen parameters differed by up to 0.15 for lines above 170 cm⁻¹, and mostly by up to 0.4 for those from 90 to 150, and none under 90 was compared. For a line near 90 cm⁻¹ that pressure softens fast, they were −5.9 and −4.4.", "Polar modes are taken at their transverse frequencies.", "The remaining notes are on the crystal's structure and ground state.", "r²SCAN can choose the wrong magnetic order, or give one to a crystal that really has none."], "caution": "The crystal's structure or ground state is in some doubt; see the notes after the results.", "values": {"highest_mode_slope_cm-1_per_GPa": 6.0, "highest_mode_gruneisen_parameter": 1.21, "least_gruneisen_parameter_of_modes_from_50_cm-1": 0.0, "modes": [{"frequency_cm-1": 160, "symmetry": "Eu", "allowed_in": "infrared", "gruneisen_parameter": 0.0, "slope_cm-1_per_GPa": 0.0, "kinetic_energy_and_motion": "Cr 72%, S 28%"}, {"frequency_cm-1": 171, "symmetry": "Au", "allowed_in": "infrared", "gruneisen_parameter": 0.61, "slope_cm-1_per_GPa": 1.4, "kinetic_energy_and_motion": "Cr 71%, S 29%"}, {"frequency_cm-1": 180, "symmetry": "Ag", "allowed_in": "Raman", "gruneisen_parameter": 0.73, "slope_cm-1_per_GPa": 1.8, "kinetic_energy_and_motion": "Cr 60%, S 40%"}, {"frequency_cm-1": 200, "symmetry": "Eg", "allowed_in": "Raman", "gruneisen_parameter": 0.35, "slope_cm-1_per_GPa": 1.0, "kinetic_energy_and_motion": "S 54%, Cr 46%"}, {"frequency_cm-1": 221, "symmetry": "Eu", "allowed_in": "infrared", "gruneisen_parameter": 0.79, "slope_cm-1_per_GPa": 2.4, "kinetic_energy_and_motion": "Cr 73%, S 27%"}, {"frequency_cm-1": 222, "symmetry": "Au", "allowed_in": "infrared", "gruneisen_parameter": 0.86, "slope_cm-1_per_GPa": 2.6, "kinetic_energy_and_motion": "Cr 77%, S 23%"}, {"frequency_cm-1": 261, "symmetry": "Eg", "allowed_in": "Raman", "gruneisen_parameter": 0.57, "slope_cm-1_per_GPa": 2.0, "kinetic_energy_and_motion": "S 85%"}, {"frequency_cm-1": 267, "symmetry": "Eu", "allowed_in": "infrared", "gruneisen_parameter": 0.49, "slope_cm-1_per_GPa": 1.8, "kinetic_energy_and_motion": "S 57%, Cr 43%"}, {"frequency_cm-1": 293, "symmetry": "Ag", "allowed_in": "Raman", "gruneisen_parameter": 0.58, "slope_cm-1_per_GPa": 2.3, "kinetic_energy_and_motion": "S 65%, Cr 35%; stretches Cr–S"}, {"frequency_cm-1": 297, "symmetry": "Au", "allowed_in": "infrared", "gruneisen_parameter": 1.54, "slope_cm-1_per_GPa": 6.3, "kinetic_energy_and_motion": "S 76%, Cr 24%; stretches Cr–S"}, {"frequency_cm-1": 303, "symmetry": "Ag", "allowed_in": "Raman", "gruneisen_parameter": 0.95, "slope_cm-1_per_GPa": 4.0, "kinetic_energy_and_motion": "S 98%"}, {"frequency_cm-1": 310, "symmetry": "Eg", "allowed_in": "Raman", "gruneisen_parameter": 1.05, "slope_cm-1_per_GPa": 4.5, "kinetic_energy_and_motion": "S 84%, Cr 16%; stretches Cr–S"}, {"frequency_cm-1": 329, "symmetry": "Eu", "allowed_in": "infrared", "gruneisen_parameter": 1.21, "slope_cm-1_per_GPa": 5.5, "kinetic_energy_and_motion": "S 78%, Cr 22%; stretches Cr–S"}, {"frequency_cm-1": 331, "symmetry": "Au", "allowed_in": "infrared", "gruneisen_parameter": 0.57, "slope_cm-1_per_GPa": 2.6, "kinetic_energy_and_motion": "S 52%, Cr 48%; stretches Cr–S"}, {"frequency_cm-1": 346, "symmetry": "Eg", "allowed_in": "Raman", "gruneisen_parameter": 1.26, "slope_cm-1_per_GPa": 6.0, "kinetic_energy_and_motion": "S 77%, Cr 23%; stretches Cr–S"}, {"frequency_cm-1": 352, "symmetry": "Eu", "allowed_in": "infrared", "gruneisen_parameter": 1.35, "slope_cm-1_per_GPa": 6.5, "kinetic_energy_and_motion": "S 62%, Cr 38%; stretches Cr–S"}, {"frequency_cm-1": 358, "symmetry": "Au", "allowed_in": "infrared", "gruneisen_parameter": 1.12, "slope_cm-1_per_GPa": 5.5, "kinetic_energy_and_motion": "S 72%, Cr 28%; stretches Cr–S"}, {"frequency_cm-1": 364, "symmetry": "Ag", "allowed_in": "Raman", "gruneisen_parameter": 1.21, "slope_cm-1_per_GPa": 6.0, "kinetic_energy_and_motion": "S 97%; stretches Cr–S"}], "bulk_modulus_GPa": 73, "percent_change_of_axes_for_1_percent_of_volume": {"a": 0.3, "c": 0.4}}, "structure": {"cell": {"a": 5.958, "c": 16.806}, "sites": [["Cr", "3a", 0, 0, 0], ["Cr", "3b", 0, 0, 0.5], ["Cr", "6c", 0, 0, 0.1735], ["S", "18f", 0.0058, 0.3247, 0.0867]], "relaxed_in": "r²SCAN", "starting_structure": "a calculated one from the Materials Project"}, "ground_state": {"method": "r²SCAN", "program": "dft", "energy_above_hull_meV_per_atom": 0, "magnetic_order": "ferrimagnetic", "kind_of_order_is_decided_in_this_method": false}, "notes_on_the_results": {"notes": ["A separate calculation of its harmonic spectrum, by frozen waves, found no imaginary mode at its own wavevectors.", "The remaining notes are on the crystal's structure and ground state.", "The magnetic order is undecided, since the runs disagree on how the lowest states rank. Its opposed Cr moments are equal, as in an antiferromagnet, and it counts as ferrimagnetic only because no symmetry relates their sites.", "Against the structure on which the magnetic orders were first compared, the lowest one's relaxation strains the crystal by up to 1.0% and shifts atoms by up to 0.08 Å.", "Without a U, the gap in r²SCAN of a compound with moments on an open d shell can be several times too narrow."]}, "run_times": {"this_property": ["r²SCAN relaxation in a fixed cell, 5 runs (10 atoms, 245 k-points, spin-polarised): from 9 s (2 steps) to 14 s (4 steps) on 16 vCPUs (AMD EPYC), summing to 57 s.", "r²SCAN finite-difference Γ-point phonons with their ground state, 3 runs (10 atoms, 162 k-points, spin-polarised): 93 s to 2.1 min each on 16 vCPUs (AMD EPYC), summing to 5.6 min.", "Together these used 1.8 vCPU-hours."]}}